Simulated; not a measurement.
{"formula": "LaNiZr2N4", "space_group": "Cmcm", "property": "magnetic ground state among collinear orders", "method": {"name": "r²SCAN", "program": "dft", "known_error": "On metals of V to Ni other than oxides and halides in our tests, it told rightly whether a magnet has a net moment or is an antiferromagnet in 82 of 96, made strong magnets' net moments 14% too large on average, and gave moments to 13 of 22 that have no magnetic order. Its competing phases and elements may have used any of our builds. Put on one zero, their energies agreed within 0.13 meV per atom in nine of ten, but about one magnetic run in fifty ended in another state."}, "notes": ["The moments are spins alone, and a site's is that within a sphere whose radius is about 0.4 of its atom's shortest bond.", "A label such as N2 counts that element's sites, in the structure's order.", "Moments that are too large can reverse the polarisation's sign, as they do in iron.", "In our tests r²SCAN made most magnetic metals' net moments too large, a few by over half. A weak moment can be several times too large, and even a large one may not be real."], "caution": "Some of these results are doubtful; see the notes after them.", "structure": {"cell": {"a": 3.292, "b": 11.095, "c": 11.168}, "sites": [["La", "4c", 0, 0.1025, 0.25], ["Ni", "4c", 0, 0.8392, 0.25], ["Zr", "8f", 0, 0.3661, 0.0552], ["N", "4a", 0, 0, 0], ["N", "4c", 0, 0.4373, 0.25], ["N", "8f", 0, 0.2651, 0.6095]], "relaxed_in": "r²SCAN", "starting_structure": "a calculated one from the Alexandria database"}, "values": {"magnetic_order": "ferromagnetic", "kind_of_order_is_decided_in_this_method": false, "net_moment_μB_per_formula_unit": 0.95, "magnetisation_T": 0.11, "site_moments_μB": {"Ni": 0.71, "N2": 0.14, "N3": 0.06}, "spin_polarisation_at_fermi_level_percent": -63, "list_of_orders": [{"order": "parallel spins", "energy_meV_per_magnetic_atom": 0}, {"order": "spins opposed in none of the Ni–Ni pairs at 5.79 Å and half at 6.15 Å", "energy_meV_per_magnetic_atom": 0.6}, {"order": "spins opposed in all of the Ni–Ni pairs at 5.79 Å and none at 6.15 Å", "energy_meV_per_magnetic_atom": 2.6}, {"order": "spins opposed in none of the Ni–Ni pairs at 5.79 Å and all at 6.15 Å", "energy_meV_per_magnetic_atom": 5.5}]}, "ground_state": {"method": "r²SCAN", "program": "dft", "energy_above_hull_meV_per_atom": 0}, "notes_on_the_results": {"notes": ["By their coarse meshes of k-points, the list's energies can be several meV off.", "The polarisation is averaged over about 0.1 eV, and is negative since it favours the minority spin.", "The magnetic order is undecided, since the lowest states are too close to rank with confidence. One of them has opposed spins and no net moment, and the values are for another.", "This is the lowest state found from 11 collinear starts. The list's distances and energies, per Ni, are from rougher runs with fewer k-points, on the structure relaxed from parallel spins. With the two compared states relaxed and with the full k-points, the best other state lies 0.8 meV per Ni higher. The list leaves out further states, from +5.8 up.", "It isn't a half-metal: the majority spin has a gap of 0.12 eV, but the Fermi level lies 0.08 eV below it."]}}